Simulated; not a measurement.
{"formula": "ZnSnSbAs", "space_group": "R3m", "property": "relaxed structure and formation energy", "method": {"name": "r²SCAN+rVV10", "program": "dft", "known_error": "On compounds with a large volume per atom in our tests, it missed measured formation enthalpies by 0.06 eV per atom and volumes by 1.7% on average."}, "notes": ["A learned potential took the relaxation's first steps, and DFT finished it. No distortion of lower symmetry was looked for, except any that an order of spins or orbitals brings, so the crystal may be unstable against one.", "The values with spin–orbit coupling rest on a further run, with no atom moved. All the others leave it out.", "The hull is built from a list of measured and predicted phases of these elements, in the same method. Most of those were relaxed by a learned potential and then loosely by DFT, which in a few left the potential's cell as it was.", "Our list of phases has no other structure of this formula, so none was compared.", "With spin–orbit coupling a gap in r²SCAN+rVV10 is usually too narrow, so it needn't be nearer the real one than the gap without."], "caution": "Some of these results are doubtful; see the notes after them.", "values": {"formation_energy_eV_per_atom": -0.126, "energy_above_hull_meV_per_atom": 40, "cohesive_energy_eV_per_atom": 2.88, "band_gap_eV": 0.1, "gap_is_direct": false, "least_direct_gap_eV": 0.34, "density_g_per_cm3": 5.67, "volume_Å3_per_atom": 27.86, "magnetic_order": "none", "formation_energy_with_spin_orbit_eV_per_atom": -0.125, "band_gap_with_spin_orbit_eV": 0.0, "dimensions_of_bonding": 3, "is_polar": true, "nearest_neighbours_Å": {"Zn–As": 2.49, "Sn–As": 2.58, "Zn–Sb": 2.79}, "neighbours": {"Zn": "3 As at 2.49 Å and 1 Sb at 2.79 Å [ZnAs₃, with angles of 118°]", "Sn": "1 As at 2.58 Å and 3 Sb at 2.81 Å", "Sb": "1 Zn at 2.79 Å and 3 Sn at 2.81 Å", "As": "3 Zn at 2.49 Å and 1 Sn at 2.58 Å"}, "shortest_distances_of_other_pairs_Å": {"Zn–Sn": 3.83}, "lowest_mixture_of_other_formulas": [{"formula": "ZnSnAs2", "space_group": "I-42d", "share_of_atoms": 0.5, "formation_energy_eV_per_atom": -0.249, "structure_is_from": "the Materials Project"}, {"formula": "ZnSnSb2", "space_group": "I-42d", "share_of_atoms": 0.5, "formation_energy_eV_per_atom": -0.083, "structure_is_from": "the Materials Project"}], "energy_above_that_mixture_meV_per_atom": 40}, "structure": {"cell": {"a": 4.262, "c": 21.247}, "sites": [["Zn", "3a", 0, 0, 0], ["Sn", "3a", 0, 0, 0.4716], ["Sb", "3a", 0, 0, 0.8685], ["As", "3a", 0, 0, 0.3502]], "relaxed_in": "r²SCAN+rVV10", "before_relaxation": {"source": "a calculated one from the Alexandria database", "space_group": "R3m", "cell": {"a": 4.332, "c": 21.597}, "sites": [["Zn", "3a", 0, 0, 0], ["Sn", "3a", 0, 0, 0.4714], ["Sb", "3a", 0, 0, 0.8682], ["As", "3a", 0, 0, 0.3498]]}}, "notes_on_the_results": {"notes": ["With a gap as narrow as this crystal's, r²SCAN+rVV10 can put the wrong valley lowest, as it does in Ge.", "The formation energy is relative to hcp Zn, grey Sn, rhombohedral Sb and grey As.", "No moments survive from a start with parallel spins.", "The band gap is indirect, from Γ to the zone-boundary point k = (0, 0.5, 1). The least direct gap lies at Γ. Here k is in the reciprocal axes of the conventional cell.", "With spin–orbit coupling it has no gap, as the valence and conduction bands overlap by at least 0.04 eV.", "In r²SCAN+rVV10, a gap as narrow as this crystal's is often half the real one, or less."]}, "run_times": {"relaxation_and_ground_state": ["The learned potential PET-MAD, first guess at the structure, which DFT may not use (4 atoms): 12 s on 4 vCPUs (Intel Xeon).", "r²SCAN+rVV10 single point, 4 runs (4 atoms): from 6 s (256 k-points, light settings) to 20 s (108 k-points, spin-polarised) on 4 vCPUs (Intel Xeon), summing to 51 s.", "r²SCAN+rVV10 relaxation (4 atoms, 392 k-points, 5 steps): 45 s on 4 vCPUs (Intel Xeon).", "r²SCAN+rVV10 relaxation (4 atoms, 2,048 k-points, 5 steps): 53 s on 16 vCPUs (Intel Xeon).", "r²SCAN+rVV10 single point with band energies, 4 runs (4 atoms, 242 k-points): from 15 s (bands at 37 k-points) to 18 s (bands at 150 k-points) on 4 vCPUs (Intel Xeon), summing to 63 s.", "r²SCAN+rVV10+SOC single point with band energies (4 atoms, 108 k-points, bands at 9 k-points): 27 s on 4 vCPUs (Intel Xeon).", "Together these used 27 vCPU-minutes."]}}